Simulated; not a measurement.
{"formula": "Zr5Ru6Al", "space_group": "Immm", "property": "orbital make-up of the electronic states", "method": {"name": "r²SCAN, with Löwdin's projections of the states", "program": "our DFT code", "known_error": "In our tests on 61 crystals, our DFT code and VASP agreed within 0.05 eV on a centre and 1 point on a share nine times in ten, but another choice of orbitals often changes a share by 10 to 60% of itself, and typically moves a centre by 0.1 eV, or by 0.3 for an early metal's d and 0.7 for a metal's p."}, "notes": ["Our DFT code projects the states on free atoms' orbitals, made orthogonal by Löwdin's method, and our own script averages over energy, so counts and shares are approximate.", "A shell's centre is the mean energy of the middle 80% of its filled states, over all its element's atoms, and its marks are the means around their 10% and 90% points. Its count includes its share of the bonds, so a formally empty shell has one too.", "Energies are from the Fermi level, and states are counted down to −12 eV, or −17 for Zr 4d and Al 3p. A shell may have gaps between its marks, so its centre is a mean and needn't be a level. Weight in a distant band can pull a mark far out, and the centre too.", "Densities of states are of both spins, and are converged to about 5%, except beside narrow peaks and in dips. Those at the Fermi level are averaged over about 0.1 eV, so beside a steep edge they take in its tail.", "The rest of the states lies in shells that aren't named, such as most elements' outer s, or in no orbital, as between the atoms. Most metals' empty p shells aren't projected on, so their neighbours' counts and shares take in part of that weight."], "values": {"filled_shells": {"Zr 4d": {"electrons_per_atom": 2.9, "centre_eV": -2.79, "lower_mark_eV": -4.3, "upper_mark_eV": -1.0}, "Ru 4d": {"electrons_per_atom": 7.4, "centre_eV": -2.49, "lower_mark_eV": -4.0, "upper_mark_eV": -1.1}, "Al 3p": {"electrons_per_atom": 2.2, "centre_eV": -3.29, "lower_mark_eV": -4.9, "upper_mark_eV": -1.0}}, "states_at_the_fermi_level_per_eV_per_atom": 0.21, "mean_states_per_eV_per_atom_in_ranges_from_the_fermi_level": {"−1.5 to 0 eV": 0.75, "−0.3 to 0 eV": 0.27, "0 to 0.3 eV": 0.22, "0 to 1.5 eV": 0.57}, "shares_at_the_fermi_level_percent": {"Ru 4d": 35, "Zr 4d": 32, "Al 3p": 7, "the rest": 26}, "states_at_the_fermi_level_per_eV_per_atom_of_its_element": {"Zr 4d": 0.17, "Ru 4d": 0.15, "Al 3p": 0.17}}, "structure": {"cell": {"a": 4.546, "b": 6.453, "c": 13.657}, "sites": [["Zr", "2a", 0, 0, 0], ["Zr", "4i", 0, 0, 0.3421], ["Zr", "4j", 0.5, 0, 0.1689], ["Ru", "4h", 0, 0.2513, 0.5], ["Ru", "8l", 0, 0.2506, 0.166], ["Al", "2d", 0.5, 0, 0.5]], "relaxed_in": "r²SCAN", "starting_structure": "a calculated one from the Alexandria database"}, "ground_state": {"method": "r²SCAN", "program": "our DFT code", "energy_above_hull_meV_per_atom": 0, "magnetic_order": "none"}, "notes_on_the_results": {"notes": ["Within 1.5 eV of the Fermi level the density of states, per eV and atom and averaged over about 0.1 eV, is highest (1.44) at the lower end of that range. Within 1.5 eV of the Fermi level it is lowest (0.14) at +0.45 eV."]}, "run_times": {"this_property": ["Our DFT code, r²SCAN single point with density of states (12 atoms, 8×8×8 k-mesh, 15×15×15 k-mesh for the density of states): 57 s on 16 vCPUs (AMD EPYC)."]}}